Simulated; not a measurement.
{"formula": "Na2MnGe2Se6", "space_group": "I4/mcm", "property": "relaxed structure and ground state", "method": {"name": "r²SCAN", "program": "VASP 6.6.1", "in_general": "The crystal is relaxed with density functional theory in VASP, a plane-wave PAW code, using r²SCAN, a meta-GGA functional, with spin. DFT starts from a learned potential's guess (PET-MAD or PET-OMat) where that lies near the starting structure, and from the starting structure too where the guess goes far. A few collinear magnetic orders are tried wherever a moment survives, and the relaxation keeps the starting symmetry unless such an order lowers it. All this is at 0 K, for perfectly ordered crystals, without zero-point energy, spin–orbit coupling, a Hubbard U or long-range dispersion forces. VASP gives the energies, forces and stresses, and our own optimiser moves the atoms and the cell, with the stress corrected for the finite cutoff."}, "structure": {"cell": {"a": 7.856, "c": 19.118}, "sites": [["Na", "8f", 0, 0, 0.1156], ["Mn", "4b", 0, 0.5, 0.25], ["Ge", "8g", 0, 0.5, 0.0842], ["Se", "8h", 0.1616, 0.6616, 0], ["Se", "16l", 0.1684, 0.6684, 0.3416]], "relaxed_in": "r²SCAN", "starting_structure": "a measured one from the Crystallography Open Database", "before_relaxation": {"space_group": "I4/mcm", "cell": {"a": 7.772, "c": 19.077}, "sites": [["Na", "8f", 0, 0, 0.113], ["Mn", "4b", 0, 0.5, 0.25], ["Ge", "8g", 0, 0.5, 0.0842], ["Se", "8h", 0.1624, 0.6624, 0], ["Se", "16l", 0.1705, 0.6705, 0.3423]]}}, "values": {"volume_Å3_per_atom": 26.81, "density_g_per_cm3": 4.05, "formation_energy_eV_per_atom": -0.759, "cohesive_energy_eV_per_atom": 3.33, "band_gap_eV": 1.58, "least_direct_gap_eV": 1.73, "magnetic_order": "antiferromagnetic", "net_spin_moment_μB_per_formula_unit": 0.0, "largest_atomic_spin_moment_μB": 4.32}, "measured": ["Measured at 153 K: a = 7.772 Å and c = 19.077 Å (Zhou et al., Journal of Materials Chemistry C, 2016; COD 7235124). The relaxed volume is 2.4% larger. In the measured cell, the relaxed fractional coordinates put every atom within 0.05 Å of its measured place."], "notes_on_the_results": {"notes": ["Relaxed Na₂MnGe₂Se₆: space group I4/mcm, 22 atoms in the primitive cell, 26.81 Å³ per atom, 4.05 g/cm³", "Neighbours: Na has 8 Se (4 at 3.03 and 4 at 3.68 Å). Mn has 4 Se at 2.56 Å [MnSe₄ tetrahedron, angles 94 to 118°]. Ge has 4 Se (2 at 2.35 and 2 at 2.41 Å) [GeSe₄ tetrahedron, angles 96 to 114°]. Se1 has 2 Ge at 2.41 Å (84° apart) and 4 Na at 3.68 Å. Se2 has 1 Ge at 2.35 Å, 1 Mn at 2.56 Å (Ge–Se–Mn 80°) and 2 Na at 3.03 Å. The shortest Mn–Ge distance is 3.17 Å, Ge–Ge 3.22 Å and Na–Ge 3.97 Å.", "DFT ends in this structure both from the starting structure and from a learned potential's guess.", "Formation energy: −0.759 eV per atom, from bcc Na (space group Im-3m), antiferromagnetic δ-Mn (space group Im-3m, lower in r²SCAN than its usual form), Ge (space group Fd-3m) and trigonal Se (space group P3_121).", "Magnetism: antiferromagnetic, with no net moment. Spins are opposed in all of the Mn–Mn pairs at 5.55 Å and in none at 7.86 Å. The spins form alternating (101) layers, 3.6 Å apart. The moments within atomic spheres, whose radii are about 0.4 of each atom's shortest bond and so grow with it, are Mn ±4.32 μB.", "No state is clearly lower than this one, of those found from seven collinear starts. On the structure relaxed from parallel spins, rougher runs with fewer k-points give the states these energies in meV per Mn, by the share of Mn–Mn pairs that are opposed: all at 5.55 Å and none at 9.56 Å, −5.9; half at 5.55 Å and half at 9.56 Å, −5.3; none at 5.55 Å and all at 9.56 Å, −4.6; half at 5.55 Å and all at 9.56 Å, −4.1; this order (all at 5.55 Å and all at 9.56 Å), −3.4; parallel, 0. With the full k-points, and relaxed only where that promised a gain, this state lies 3.1 meV per Mn below parallel spins. Relaxing this order promised next to no gain, so its structure is the one to which the parallel start relaxed. The list leaves out further states, from −3.8 up.", "Band gap (r²SCAN): 1.58 eV, indirect, from a point near k = (0.19, 0.19, 0) to the zone-boundary point k = (0, 0, 1). The least direct gap is 1.73 eV, at the zone-boundary point k = (0.5, 0.5, 0). Here k is in the reciprocal axes of the conventional cell."]}, "run_times": {"this_calculation": ["VASP, r²SCAN single point, 5 runs (22 atoms, spin-polarised, light settings): from 7.5 min (9 k-points) to 12 min (16 k-points) on 4 vCPUs (AMD EPYC), summing to 44 min.", "VASP, r²SCAN single point, 9 runs (spin-polarised): from 8.4 min (22 atoms, 32 k-points, light settings) to 53 min (44 atoms, 16 k-points) on 16 vCPUs, summing to 3.0 h.", "The learned potential PET-OMat, finite-difference Hessian to precondition DFT's relaxation, 2 runs (22 atoms): 7 s each on 4 vCPUs (AMD EPYC).", "VASP, r²SCAN relaxation, 2 runs (22 atoms, 9 k-points, spin-polarised): 13 min (3 steps) and 29 min (5 steps) on 16 vCPUs.", "VASP, r²SCAN single point with band energies (22 atoms, 32 k-points, bands at 79 k-points, spin-polarised): 40 min on 16 vCPUs (AMD EPYC).", "Together these used 73 vCPU-hours."]}}